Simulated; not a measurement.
{"formula": "Sc4MgRu", "space_group": "P4/mmm", "property": "orbital make-up of the electronic states", "method": {"name": "r²SCAN, with Löwdin's projections of the states", "program": "our DFT code", "known_error": "In our tests on 61 crystals, our DFT code and VASP agreed within 0.05 eV on a centre and 1 point on a share nine times in ten, but another choice of orbitals often changes a share by 10 to 60% of itself, and typically moves a centre by 0.1 eV, or by 0.3 for an early metal's d and 0.7 for a metal's p."}, "notes": ["Our DFT code projects the states on free atoms' orbitals, made orthogonal by Löwdin's method, and our own script averages over energy, so counts and shares are approximate.", "A shell's centre is the mean energy of the middle 80% of its filled states, over all its element's atoms, and its marks are the means around their 10% and 90% points. Its count includes its share of the bonds, so a formally empty shell has one too.", "Energies are from the Fermi level, and states are counted down to −12 eV, or −17 for Sc 3d. A shell may have gaps between its marks, so its centre is a mean and needn't be a level. Weight in a distant band can pull a mark far out, and the centre too.", "Densities of states are of both spins, and are converged to about 5%, except beside narrow peaks and in dips. Those at the Fermi level are averaged over about 0.1 eV, so beside a steep edge they take in its tail.", "The rest of the states lies in shells that aren't named, such as most elements' outer s, or in no orbital, as between the atoms. Most metals' empty p shells aren't projected on, so their neighbours' counts and shares take in part of that weight.", "The d shell of Sc is wide enough to take in part of the neighbours' states, so its weight in the filled states and at the Fermi level can be too high.", "The remaining notes are on the crystal's structure and ground state.", "r²SCAN can give a metal moments that are too large, or that the real one lacks, and can choose the wrong order."], "structure": {"cell": {"a": 3.273, "c": 12.155}, "sites": [["Sc", "2g", 0, 0, 0.3758], ["Sc", "2h", 0.5, 0.5, 0.1851], ["Mg", "1a", 0, 0, 0], ["Ru", "1d", 0.5, 0.5, 0.5]], "relaxed_in": "r²SCAN", "starting_structure": "a calculated one from the Alexandria database"}, "values": {"filled_shells": {"Sc 3d": {"electrons_per_atom": 1.9, "centre_eV": -1.12, "lower_mark_eV": -2.8, "upper_mark_eV": -0.2}, "Ru 4d": {"electrons_per_atom": 7.6, "centre_eV": -2.0, "lower_mark_eV": -3.1, "upper_mark_eV": -1.0}}, "states_at_the_fermi_level_per_eV_per_atom": 0.64, "mean_states_per_eV_per_atom_in_ranges_from_the_fermi_level": {"−1.5 to 0 eV": 1.02, "−0.3 to 0 eV": 1.15, "0 to 0.3 eV": 0.35, "0 to 1.5 eV": 0.89}, "shares_at_the_fermi_level_percent": {"Sc 3d": 68, "Ru 4d": 6, "the rest": 25}, "states_at_the_fermi_level_per_eV_per_atom_of_its_element": {"Sc 3d": 0.65, "Ru 4d": 0.24}}, "ground_state": {"method": "r²SCAN", "program": "our DFT code", "energy_above_hull_meV_per_atom": 47, "magnetic_order": "antiferromagnetic"}, "notes_on_the_results": {"notes": ["Within 1.5 eV of the Fermi level the density of states, per eV and atom and averaged over about 0.1 eV, is highest (1.73) at +1.15 eV. Within 1.5 eV of the Fermi level it is lowest (0.29) at +0.20 eV."]}, "run_times": {"this_property": ["Our DFT code, r²SCAN single point with density of states (12 atoms, 363 k-points, 1,200-point k-mesh for the density of states, spin-polarised): 35 s on 16 vCPUs (AMD EPYC)."]}}